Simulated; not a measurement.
{"series": "A film of polar (Pca2₁) Hf₀.₅Zr₀.₅O₂ (001), 8 cation planes thick, at the polar bulk's lattice, between two like electrodes, with Sc in place of all the outermost cations and 1/2 O removed for each outermost cation at the top face", "what_changes": "both electrodes", "about": "These values are gathered from the members' own records, and the series may have further members that aren't given here. A pair of members is compared in the methods that have both. The methods disagree on it if two put it in opposite orders, each by more than any stated margin, and it's otherwise too close to tell if one is within that margin. Signs are counted likewise. A percentage is null where the mean size is within the margin. Agreement between methods doesn't show that they're right.", "quantities": [{"quantity": "the electron barrier at the top electrode, with the polarisation pointing towards it, with HSE06's band edges, in eV", "methods_and_checks": ["Each is a shorted, periodic stack at 0 K, relaxed in r²SCAN+rVV10 in VASP from one domain, with interfaces that the learned potential PET-MAD proposed. The other methods are single points on that structure. The electrodes are strained onto the film, by amounts and in cells that can differ between members. An alloy is one ordered arrangement. A stack with an electrode of pure Fe, Co or Ni has collinear spin, and any other has no spin, even if it's magnetic. A barrier is the distance from the Fermi level to the film's band edge, extrapolated to its outermost cations along the straight line of the electrostatic potential at its middle's atoms, whose slope is the field. In a polar (001) fluorite that line is fitted with a tail from each face, which falls to 31% a plane, so its field is the one that the middle would have without the faces' distortions. The values with HSE06's edges are r²SCAN+rVV10's, moved by HSE06's shift of the edge in the film's bulk, so for one bulk their changes are r²SCAN+rVV10's own. These ideal interfaces miss our marks against measured ones, which are rough, oxidised and full of defects. Our 52 barriers with HSE06's edges are a mean of 0.6 eV (28%) off, counting three that we couldn't calculate as wholly wrong, and their changes between electrodes 0.47 eV (94%), with 71% of signs right. In GaN the Fermi level always came out too near the valence band, by up to 1.2 eV. In our own tests, HSE06 in the whole stack differed from its edges alone by a mean of 0.15 eV, and by up to 0.7 (25%). An electrode twice as thick moved two stacks' barriers by up to 0.07 eV (3%), and Quantum ESPRESSO matched VASP's PBEsol barriers to a mean of 0.01 eV (under 1%). Faces of nearly the same energy can have very different barriers, and the search can miss a lower one. Between HfO₂, Hf₀.₅Zr₀.₅O₂ and ZrO₂ on one electrode, beyond the usual shift between those films, 30% of the barriers differed by over 0.25 eV (14% of their mean), and the worst by 2.5 eV, which can reverse the change on switching. So such a difference may come from the face that was found, and not from the film or electrode."], "members": [{"member": "Mo(110)", "note": "Its cell has 79 Å², with an electrode strained by up to 3%. The film is reconstructed at the face that the polarisation points towards, which can move a barrier by several tenths of an eV.", "HSE06's edges on r²SCAN+rVV10's line-up": 1.22}, {"member": "Ti-ended TiN(111)", "note": "Its cell has 79 Å², with an electrode strained by up to 1%. The film is reconstructed at both faces, which can move a barrier by several tenths of an eV. It has doubts on spin, a barrier that electrons in the film probably pin and a band edge that may pin a lower method.", "HSE06's edges on r²SCAN+rVV10's line-up": 0.78}, {"member": "W(110)", "note": "Its cell has 79 Å², with an electrode strained by up to 2%. The film is reconstructed at both faces, which can move a barrier by several tenths of an eV.", "HSE06's edges on r²SCAN+rVV10's line-up": 1.21}]}, {"quantity": "the electron barrier at the top electrode, with the polarisation pointing towards it, in eV", "methods_and_checks": ["Each is a shorted, periodic stack at 0 K, relaxed in r²SCAN+rVV10 in VASP from one domain, with interfaces that the learned potential PET-MAD proposed. The other methods are single points on that structure. The electrodes are strained onto the film, by amounts and in cells that can differ between members. An alloy is one ordered arrangement. A stack with an electrode of pure Fe, Co or Ni has collinear spin, and any other has no spin, even if it's magnetic. A barrier is the distance from the Fermi level to the film's band edge, extrapolated to its outermost cations along the straight line of the electrostatic potential at its middle's atoms, whose slope is the field. In a polar (001) fluorite that line is fitted with a tail from each face, which falls to 31% a plane, so its field is the one that the middle would have without the faces' distortions. These ideal interfaces miss our marks against measured ones, which are rough, oxidised and full of defects. Our 52 barriers with HSE06's edges are a mean of 0.6 eV (28%) off, counting three that we couldn't calculate as wholly wrong, and their changes between electrodes 0.47 eV (94%), with 71% of signs right. In GaN the Fermi level always came out too near the valence band, by up to 1.2 eV. In our own tests, HSE06 in the whole stack differed from its edges alone by a mean of 0.15 eV, and by up to 0.7 (25%). An electrode twice as thick moved two stacks' barriers by up to 0.07 eV (3%), and Quantum ESPRESSO matched VASP's PBEsol barriers to a mean of 0.01 eV (under 1%). Faces of nearly the same energy can have very different barriers, and the search can miss a lower one. Between HfO₂, Hf₀.₅Zr₀.₅O₂ and ZrO₂ on one electrode, beyond the usual shift between those films, 30% of the barriers differed by over 0.25 eV (14% of their mean), and the worst by 2.5 eV, which can reverse the change on switching. So such a difference may come from the face that was found, and not from the film or electrode."], "members": [{"member": "Mo(110)", "note": "Its cell has 79 Å², with an electrode strained by up to 3%. The film is reconstructed at the face that the polarisation points towards, which can move a barrier by several tenths of an eV.", "r²SCAN+rVV10": 0.8, "PBEsol": 0.65, "LDA": 0.58, "RPBE": 0.7, "TASK": 1.02}, {"member": "Ti-ended TiN(111)", "note": "Its cell has 79 Å², with an electrode strained by up to 1%. The film is reconstructed at both faces, which can move a barrier by several tenths of an eV. It has doubts on spin, a barrier that electrons in the film probably pin and a band edge that may pin a lower method.", "r²SCAN+rVV10": 0.36, "PBEsol": 0.31, "LDA": 0.29, "RPBE": 0.33, "TASK": 0.45}, {"member": "W(110)", "note": "Its cell has 79 Å², with an electrode strained by up to 2%. The film is reconstructed at both faces, which can move a barrier by several tenths of an eV.", "r²SCAN+rVV10": 0.79, "PBEsol": 0.64, "LDA": 0.59, "RPBE": 0.71, "TASK": 1.02}], "agreement": {"margin": 0.05, "all methods": {"on_each_member's_sign": {"agree": 3, "disagree": 0}, "on_each_pair's_order": {"agree": 2, "disagree": 0, "too_close_to_tell": 1}}, "PBEsol against r²SCAN+rVV10": {"on_each_member's_sign": {"agree": 3, "disagree": 0}, "on_each_pair's_order": {"agree": 2, "disagree": 0, "too_close_to_tell": 1}, "mean_difference": -0.117, "mean_absolute_difference_as_percent_of_the_mean_size": 17.9, "mean_absolute_difference_in_changes_between_members_as_percent_of_their_mean_size": 22.7}, "LDA against r²SCAN+rVV10": {"on_each_member's_sign": {"agree": 3, "disagree": 0}, "on_each_pair's_order": {"agree": 2, "disagree": 0, "too_close_to_tell": 1}, "mean_difference": -0.163, "mean_absolute_difference_as_percent_of_the_mean_size": 25.1, "mean_absolute_difference_in_changes_between_members_as_percent_of_their_mean_size": 34.1}, "RPBE against r²SCAN+rVV10": {"on_each_member's_sign": {"agree": 3, "disagree": 0}, "on_each_pair's_order": {"agree": 2, "disagree": 0, "too_close_to_tell": 1}, "mean_difference": -0.07, "mean_absolute_difference_as_percent_of_the_mean_size": 10.8, "mean_absolute_difference_in_changes_between_members_as_percent_of_their_mean_size": 15.9}, "TASK against r²SCAN+rVV10": {"on_each_member's_sign": {"agree": 3, "disagree": 0}, "on_each_pair's_order": {"agree": 2, "disagree": 0, "too_close_to_tell": 1}, "mean_difference": 0.18, "mean_absolute_difference_as_percent_of_the_mean_size": 27.7, "mean_absolute_difference_in_changes_between_members_as_percent_of_their_mean_size": 31.8}}}, {"quantity": "the electron barrier at the top electrode, with the polarisation pointing away from it, with HSE06's band edges, in eV", "methods_and_checks": ["Each is a shorted, periodic stack at 0 K, relaxed in r²SCAN+rVV10 in VASP from one domain, with interfaces that the learned potential PET-MAD proposed. The other methods are single points on that structure. The electrodes are strained onto the film, by amounts and in cells that can differ between members. An alloy is one ordered arrangement. A stack with an electrode of pure Fe, Co or Ni has collinear spin, and any other has no spin, even if it's magnetic. A barrier is the distance from the Fermi level to the film's band edge, extrapolated to its outermost cations along the straight line of the electrostatic potential at its middle's atoms, whose slope is the field. In a polar (001) fluorite that line is fitted with a tail from each face, which falls to 31% a plane, so its field is the one that the middle would have without the faces' distortions. The values with HSE06's edges are r²SCAN+rVV10's, moved by HSE06's shift of the edge in the film's bulk, so for one bulk their changes are r²SCAN+rVV10's own. These ideal interfaces miss our marks against measured ones, which are rough, oxidised and full of defects. Our 52 barriers with HSE06's edges are a mean of 0.6 eV (28%) off, counting three that we couldn't calculate as wholly wrong, and their changes between electrodes 0.47 eV (94%), with 71% of signs right. In GaN the Fermi level always came out too near the valence band, by up to 1.2 eV. In our own tests, HSE06 in the whole stack differed from its edges alone by a mean of 0.15 eV, and by up to 0.7 (25%). An electrode twice as thick moved two stacks' barriers by up to 0.07 eV (3%), and Quantum ESPRESSO matched VASP's PBEsol barriers to a mean of 0.01 eV (under 1%). Faces of nearly the same energy can have very different barriers, and the search can miss a lower one. Between HfO₂, Hf₀.₅Zr₀.₅O₂ and ZrO₂ on one electrode, beyond the usual shift between those films, 30% of the barriers differed by over 0.25 eV (14% of their mean), and the worst by 2.5 eV, which can reverse the change on switching. So such a difference may come from the face that was found, and not from the film or electrode."], "members": [{"member": "Mo(110)", "note": "Its cell has 79 Å², with an electrode strained by up to 3%. The film is reconstructed at the face that the polarisation points towards, which can move a barrier by several tenths of an eV.", "HSE06's edges on r²SCAN+rVV10's line-up": 2.96}, {"member": "Ti-ended TiN(111)", "note": "Its cell has 79 Å², with an electrode strained by up to 1%. The film is reconstructed at both faces, which can move a barrier by several tenths of an eV. It has doubts on spin, a barrier that electrons in the film probably pin and a band edge that may pin a lower method.", "HSE06's edges on r²SCAN+rVV10's line-up": 2.39}, {"member": "W(110)", "note": "Its cell has 79 Å², with an electrode strained by up to 2%. The film is reconstructed at both faces, which can move a barrier by several tenths of an eV.", "HSE06's edges on r²SCAN+rVV10's line-up": 2.82}]}, {"quantity": "the electron barrier at the top electrode, with the polarisation pointing away from it, in eV", "methods_and_checks": ["Each is a shorted, periodic stack at 0 K, relaxed in r²SCAN+rVV10 in VASP from one domain, with interfaces that the learned potential PET-MAD proposed. The other methods are single points on that structure. The electrodes are strained onto the film, by amounts and in cells that can differ between members. An alloy is one ordered arrangement. A stack with an electrode of pure Fe, Co or Ni has collinear spin, and any other has no spin, even if it's magnetic. A barrier is the distance from the Fermi level to the film's band edge, extrapolated to its outermost cations along the straight line of the electrostatic potential at its middle's atoms, whose slope is the field. In a polar (001) fluorite that line is fitted with a tail from each face, which falls to 31% a plane, so its field is the one that the middle would have without the faces' distortions. These ideal interfaces miss our marks against measured ones, which are rough, oxidised and full of defects. Our 52 barriers with HSE06's edges are a mean of 0.6 eV (28%) off, counting three that we couldn't calculate as wholly wrong, and their changes between electrodes 0.47 eV (94%), with 71% of signs right. In GaN the Fermi level always came out too near the valence band, by up to 1.2 eV. In our own tests, HSE06 in the whole stack differed from its edges alone by a mean of 0.15 eV, and by up to 0.7 (25%). An electrode twice as thick moved two stacks' barriers by up to 0.07 eV (3%), and Quantum ESPRESSO matched VASP's PBEsol barriers to a mean of 0.01 eV (under 1%). Faces of nearly the same energy can have very different barriers, and the search can miss a lower one. Between HfO₂, Hf₀.₅Zr₀.₅O₂ and ZrO₂ on one electrode, beyond the usual shift between those films, 30% of the barriers differed by over 0.25 eV (14% of their mean), and the worst by 2.5 eV, which can reverse the change on switching. So such a difference may come from the face that was found, and not from the film or electrode."], "members": [{"member": "Mo(110)", "note": "Its cell has 79 Å², with an electrode strained by up to 3%. The film is reconstructed at the face that the polarisation points towards, which can move a barrier by several tenths of an eV.", "r²SCAN+rVV10": 2.54, "PBEsol": 2.25, "LDA": 2.17, "RPBE": 2.33, "TASK": 2.89}, {"member": "Ti-ended TiN(111)", "note": "Its cell has 79 Å², with an electrode strained by up to 1%. The film is reconstructed at both faces, which can move a barrier by several tenths of an eV. It has doubts on spin, a barrier that electrons in the film probably pin and a band edge that may pin a lower method.", "r²SCAN+rVV10": 1.97, "PBEsol": 1.76, "LDA": 1.72, "RPBE": 1.83, "TASK": 2.21}, {"member": "W(110)", "note": "Its cell has 79 Å², with an electrode strained by up to 2%. The film is reconstructed at both faces, which can move a barrier by several tenths of an eV.", "r²SCAN+rVV10": 2.4, "PBEsol": 2.11, "LDA": 2.02, "RPBE": 2.17, "TASK": 2.75}], "agreement": {"margin": 0.05, "all methods": {"on_each_member's_sign": {"agree": 3, "disagree": 0}, "on_each_pair's_order": {"agree": 3, "disagree": 0}}, "PBEsol against r²SCAN+rVV10": {"on_each_member's_sign": {"agree": 3, "disagree": 0}, "on_each_pair's_order": {"agree": 3, "disagree": 0}, "mean_difference": -0.263, "mean_absolute_difference_as_percent_of_the_mean_size": 11.4, "mean_absolute_difference_in_changes_between_members_as_percent_of_their_mean_size": 14.0}, "LDA against r²SCAN+rVV10": {"on_each_member's_sign": {"agree": 3, "disagree": 0}, "on_each_pair's_order": {"agree": 3, "disagree": 0}, "mean_difference": -0.333, "mean_absolute_difference_as_percent_of_the_mean_size": 14.5, "mean_absolute_difference_in_changes_between_members_as_percent_of_their_mean_size": 22.8}, "RPBE against r²SCAN+rVV10": {"on_each_member's_sign": {"agree": 3, "disagree": 0}, "on_each_pair's_order": {"agree": 3, "disagree": 0}, "mean_difference": -0.193, "mean_absolute_difference_as_percent_of_the_mean_size": 8.4, "mean_absolute_difference_in_changes_between_members_as_percent_of_their_mean_size": 15.8}, "TASK against r²SCAN+rVV10": {"on_each_member's_sign": {"agree": 3, "disagree": 0}, "on_each_pair's_order": {"agree": 3, "disagree": 0}, "mean_difference": 0.313, "mean_absolute_difference_as_percent_of_the_mean_size": 13.6, "mean_absolute_difference_in_changes_between_members_as_percent_of_their_mean_size": 19.3}}}, {"quantity": "the upward polarisation in the film's middle, as a share of the bulk's at the same strain, after relaxing from the upward state", "methods_and_checks": ["Each is a shorted, periodic stack at 0 K, relaxed in r²SCAN+rVV10 in VASP from one domain, with interfaces that the learned potential PET-MAD proposed. The other methods are single points on that structure. The electrodes are strained onto the film, by amounts and in cells that can differ between members. An alloy is one ordered arrangement. A stack with an electrode of pure Fe, Co or Ni has collinear spin, and any other has no spin, even if it's magnetic. The barriers' changes on switching also miss our mark. Eight are a mean of 0.7 eV (130%) from measured ones, which is worse than guessing no change. SrRuO₃'s screening length on BaTiO₃ is 2.1 and 3.4 times two measured ones. An electrode twice as thick moved two stacks' changes by 0.05 eV (14 and 10%). Faces of nearly the same energy can have very different barriers, and the search can miss a lower one. Between HfO₂, Hf₀.₅Zr₀.₅O₂ and ZrO₂ on one electrode, beyond the usual shift between those films, 30% of the barriers differed by over 0.25 eV (14% of their mean), and the worst by 2.5 eV, which can reverse the change on switching. So such a difference may come from the face that was found, and not from the film or electrode."], "members": [{"member": "Mo(110)", "note": "Its cell has 79 Å², with an electrode strained by up to 3%. The film is reconstructed at the face that the polarisation points towards, which can move a barrier by several tenths of an eV.", "r²SCAN+rVV10": 0.86}, {"member": "Ti-ended TiN(111)", "note": "Its cell has 79 Å², with an electrode strained by up to 1%. The film is reconstructed at both faces, which can move a barrier by several tenths of an eV. It has doubts on spin, a barrier that electrons in the film probably pin and a band edge that may pin a lower method.", "r²SCAN+rVV10": 0.89}, {"member": "W(110)", "note": "Its cell has 79 Å², with an electrode strained by up to 2%. The film is reconstructed at both faces, which can move a barrier by several tenths of an eV.", "r²SCAN+rVV10": 0.87}]}, {"quantity": "the downward polarisation in the film's middle, as a share of the bulk's at the same strain, after relaxing from the downward state", "methods_and_checks": ["Each is a shorted, periodic stack at 0 K, relaxed in r²SCAN+rVV10 in VASP from one domain, with interfaces that the learned potential PET-MAD proposed. The other methods are single points on that structure. The electrodes are strained onto the film, by amounts and in cells that can differ between members. An alloy is one ordered arrangement. A stack with an electrode of pure Fe, Co or Ni has collinear spin, and any other has no spin, even if it's magnetic. The barriers' changes on switching also miss our mark. Eight are a mean of 0.7 eV (130%) from measured ones, which is worse than guessing no change. SrRuO₃'s screening length on BaTiO₃ is 2.1 and 3.4 times two measured ones. An electrode twice as thick moved two stacks' changes by 0.05 eV (14 and 10%). Faces of nearly the same energy can have very different barriers, and the search can miss a lower one. Between HfO₂, Hf₀.₅Zr₀.₅O₂ and ZrO₂ on one electrode, beyond the usual shift between those films, 30% of the barriers differed by over 0.25 eV (14% of their mean), and the worst by 2.5 eV, which can reverse the change on switching. So such a difference may come from the face that was found, and not from the film or electrode."], "members": [{"member": "Mo(110)", "note": "Its cell has 79 Å², with an electrode strained by up to 3%. The film is reconstructed at the face that the polarisation points towards, which can move a barrier by several tenths of an eV.", "r²SCAN+rVV10": 0.81}, {"member": "Ti-ended TiN(111)", "note": "Its cell has 79 Å², with an electrode strained by up to 1%. The film is reconstructed at both faces, which can move a barrier by several tenths of an eV. It has doubts on spin, a barrier that electrons in the film probably pin and a band edge that may pin a lower method.", "r²SCAN+rVV10": 0.7}, {"member": "W(110)", "note": "Its cell has 79 Å², with an electrode strained by up to 2%. The film is reconstructed at both faces, which can move a barrier by several tenths of an eV.", "r²SCAN+rVV10": 0.94}]}, {"quantity": "the top electrode's electron barrier with the polarisation pointing away from it, less that with it pointing towards it, in eV", "methods_and_checks": ["Each is a shorted, periodic stack at 0 K, relaxed in r²SCAN+rVV10 in VASP from one domain, with interfaces that the learned potential PET-MAD proposed. The other methods are single points on that structure. The electrodes are strained onto the film, by amounts and in cells that can differ between members. An alloy is one ordered arrangement. A stack with an electrode of pure Fe, Co or Ni has collinear spin, and any other has no spin, even if it's magnetic. A barrier is the distance from the Fermi level to the film's band edge, extrapolated to its outermost cations along the straight line of the electrostatic potential at its middle's atoms, whose slope is the field. In a polar (001) fluorite that line is fitted with a tail from each face, which falls to 31% a plane, so its field is the one that the middle would have without the faces' distortions. A cubic electrode on a perovskite starts from one registry in both polarities, and otherwise each polarity has its own lowest interfaces. A change in their bonding can outweigh the imperfect screening, and reverse the sign. The barriers' changes on switching also miss our mark. Eight are a mean of 0.7 eV (130%) from measured ones, which is worse than guessing no change. SrRuO₃'s screening length on BaTiO₃ is 2.1 and 3.4 times two measured ones. An electrode twice as thick moved two stacks' changes by 0.05 eV (14 and 10%). Faces of nearly the same energy can have very different barriers, and the search can miss a lower one. Between HfO₂, Hf₀.₅Zr₀.₅O₂ and ZrO₂ on one electrode, beyond the usual shift between those films, 30% of the barriers differed by over 0.25 eV (14% of their mean), and the worst by 2.5 eV, which can reverse the change on switching. So such a difference may come from the face that was found, and not from the film or electrode."], "members": [{"member": "Mo(110)", "note": "Its cell has 79 Å², with an electrode strained by up to 3%. The film is reconstructed at the face that the polarisation points towards, which can move a barrier by several tenths of an eV.", "r²SCAN+rVV10": 1.74, "PBEsol": 1.6, "LDA": 1.58, "RPBE": 1.63, "TASK": 1.87}, {"member": "Ti-ended TiN(111)", "note": "Its cell has 79 Å², with an electrode strained by up to 1%. The film is reconstructed at both faces, which can move a barrier by several tenths of an eV. It has doubts on spin, a barrier that electrons in the film probably pin and a band edge that may pin a lower method.", "r²SCAN+rVV10": 1.62, "PBEsol": 1.45, "LDA": 1.42, "RPBE": 1.49, "TASK": 1.76}, {"member": "W(110)", "note": "Its cell has 79 Å², with an electrode strained by up to 2%. The film is reconstructed at both faces, which can move a barrier by several tenths of an eV.", "r²SCAN+rVV10": 1.61, "PBEsol": 1.47, "LDA": 1.43, "RPBE": 1.46, "TASK": 1.73}], "agreement": {"margin": 0.05, "all methods": {"on_each_member's_sign": {"agree": 3, "disagree": 0}, "on_each_pair's_order": {"agree": 2, "disagree": 0, "too_close_to_tell": 1}}, "PBEsol against r²SCAN+rVV10": {"on_each_member's_sign": {"agree": 3, "disagree": 0}, "on_each_pair's_order": {"agree": 2, "disagree": 0, "too_close_to_tell": 1}, "mean_difference": -0.15, "mean_absolute_difference_as_percent_of_the_mean_size": 9.1, "mean_absolute_difference_in_changes_between_members_as_percent_of_their_mean_size": 23.1}, "LDA against r²SCAN+rVV10": {"on_each_member's_sign": {"agree": 3, "disagree": 0}, "on_each_pair's_order": {"agree": 2, "disagree": 0, "too_close_to_tell": 1}, "mean_difference": -0.18, "mean_absolute_difference_as_percent_of_the_mean_size": 10.9, "mean_absolute_difference_in_changes_between_members_as_percent_of_their_mean_size": 30.8}, "RPBE against r²SCAN+rVV10": {"on_each_member's_sign": {"agree": 3, "disagree": 0}, "on_each_pair's_order": {"agree": 2, "disagree": 0, "too_close_to_tell": 1}, "mean_difference": -0.13, "mean_absolute_difference_as_percent_of_the_mean_size": 7.8, "mean_absolute_difference_in_changes_between_members_as_percent_of_their_mean_size": 30.8}, "TASK against r²SCAN+rVV10": {"on_each_member's_sign": {"agree": 3, "disagree": 0}, "on_each_pair's_order": {"agree": 2, "disagree": 0, "too_close_to_tell": 1}, "mean_difference": 0.13, "mean_absolute_difference_as_percent_of_the_mean_size": 7.8, "mean_absolute_difference_in_changes_between_members_as_percent_of_their_mean_size": 15.4}}}, {"quantity": "the top electrode's effective screening length, in Å", "methods_and_checks": ["Each is a shorted, periodic stack at 0 K, relaxed in r²SCAN+rVV10 in VASP from one domain, with interfaces that the learned potential PET-MAD proposed. The other methods are single points on that structure. The electrodes are strained onto the film, by amounts and in cells that can differ between members. An alloy is one ordered arrangement. A stack with an electrode of pure Fe, Co or Ni has collinear spin, and any other has no spin, even if it's magnetic. A barrier is the distance from the Fermi level to the film's band edge, extrapolated to its outermost cations along the straight line of the electrostatic potential at its middle's atoms, whose slope is the field. In a polar (001) fluorite that line is fitted with a tail from each face, which falls to 31% a plane, so its field is the one that the middle would have without the faces' distortions. The effective screening length is ε₀ times the barrier's change on switching, over the displacement field's. A cubic electrode on a perovskite starts from one registry in both polarities, and otherwise each polarity has its own lowest interfaces. A change in their bonding can outweigh the imperfect screening, and reverse the sign. The barriers' changes on switching also miss our mark. Eight are a mean of 0.7 eV (130%) from measured ones, which is worse than guessing no change. SrRuO₃'s screening length on BaTiO₃ is 2.1 and 3.4 times two measured ones. An electrode twice as thick moved two stacks' changes by 0.05 eV (14 and 10%). Faces of nearly the same energy can have very different barriers, and the search can miss a lower one. Between HfO₂, Hf₀.₅Zr₀.₅O₂ and ZrO₂ on one electrode, beyond the usual shift between those films, 30% of the barriers differed by over 0.25 eV (14% of their mean), and the worst by 2.5 eV, which can reverse the change on switching. So such a difference may come from the face that was found, and not from the film or electrode."], "members": [{"member": "Mo(110)", "note": "Its cell has 79 Å², with an electrode strained by up to 3%. The film is reconstructed at the face that the polarisation points towards, which can move a barrier by several tenths of an eV.", "r²SCAN+rVV10": 0.178}, {"member": "Ti-ended TiN(111)", "note": "Its cell has 79 Å², with an electrode strained by up to 1%. The film is reconstructed at both faces, which can move a barrier by several tenths of an eV. It has doubts on spin, a barrier that electrons in the film probably pin and a band edge that may pin a lower method.", "r²SCAN+rVV10": 0.176}, {"member": "W(110)", "note": "Its cell has 79 Å², with an electrode strained by up to 2%. The film is reconstructed at both faces, which can move a barrier by several tenths of an eV.", "r²SCAN+rVV10": 0.148}]}, {"quantity": "the built-in voltage, as the top's electron barrier less the bottom's at no displacement field, in V", "methods_and_checks": ["Each is a shorted, periodic stack at 0 K, relaxed in r²SCAN+rVV10 in VASP from one domain, with interfaces that the learned potential PET-MAD proposed. The other methods are single points on that structure. The electrodes are strained onto the film, by amounts and in cells that can differ between members. An alloy is one ordered arrangement. A stack with an electrode of pure Fe, Co or Ni has collinear spin, and any other has no spin, even if it's magnetic. A barrier is the distance from the Fermi level to the film's band edge, extrapolated to its outermost cations along the straight line of the electrostatic potential at its middle's atoms, whose slope is the field. In a polar (001) fluorite that line is fitted with a tail from each face, which falls to 31% a plane, so its field is the one that the middle would have without the faces' distortions. The four built-in voltages that we checked against measurements were a mean of 1.3 V (about 190%) off, and two had the wrong sign. Faces of nearly the same energy can have very different barriers, and the search can miss a lower one. Between HfO₂, Hf₀.₅Zr₀.₅O₂ and ZrO₂ on one electrode, beyond the usual shift between those films, 30% of the barriers differed by over 0.25 eV (14% of their mean), and the worst by 2.5 eV, which can reverse the change on switching. So such a difference may come from the face that was found, and not from the film or electrode."], "members": [{"member": "Mo(110)", "note": "Its cell has 79 Å², with an electrode strained by up to 3%. The film is reconstructed at the face that the polarisation points towards, which can move a barrier by several tenths of an eV.", "r²SCAN+rVV10": 0.22, "PBEsol": 0.22, "LDA": 0.2, "RPBE": 0.23, "TASK": 0.2}, {"member": "Ti-ended TiN(111)", "note": "Its cell has 79 Å², with an electrode strained by up to 1%. The film is reconstructed at both faces, which can move a barrier by several tenths of an eV. It has doubts on spin, a barrier that electrons in the film probably pin and a band edge that may pin a lower method.", "r²SCAN+rVV10": 0.72, "PBEsol": 0.7, "LDA": 0.69, "RPBE": 0.72, "TASK": 0.71}, {"member": "W(110)", "note": "Its cell has 79 Å², with an electrode strained by up to 2%. The film is reconstructed at both faces, which can move a barrier by several tenths of an eV.", "r²SCAN+rVV10": -0.14, "PBEsol": -0.1, "LDA": -0.12, "RPBE": -0.1, "TASK": -0.18}], "agreement": {"margin": 0.05, "all methods": {"on_each_member's_sign": {"agree": 3, "disagree": 0}, "on_each_pair's_order": {"agree": 3, "disagree": 0}}, "PBEsol against r²SCAN+rVV10": {"on_each_member's_sign": {"agree": 3, "disagree": 0}, "on_each_pair's_order": {"agree": 3, "disagree": 0}, "mean_difference": 0.00667, "mean_absolute_difference_as_percent_of_the_mean_size": 5.6, "mean_absolute_difference_in_changes_between_members_as_percent_of_their_mean_size": 7.0}, "LDA against r²SCAN+rVV10": {"on_each_member's_sign": {"agree": 3, "disagree": 0}, "on_each_pair's_order": {"agree": 3, "disagree": 0}, "mean_difference": -0.01, "mean_absolute_difference_as_percent_of_the_mean_size": 6.5, "mean_absolute_difference_in_changes_between_members_as_percent_of_their_mean_size": 5.8}, "RPBE against r²SCAN+rVV10": {"on_each_member's_sign": {"agree": 3, "disagree": 0}, "on_each_pair's_order": {"agree": 3, "disagree": 0}, "mean_difference": 0.0167, "mean_absolute_difference_as_percent_of_the_mean_size": 4.6, "mean_absolute_difference_in_changes_between_members_as_percent_of_their_mean_size": 4.7}, "TASK against r²SCAN+rVV10": {"on_each_member's_sign": {"agree": 3, "disagree": 0}, "on_each_pair's_order": {"agree": 3, "disagree": 0}, "mean_difference": -0.0233, "mean_absolute_difference_as_percent_of_the_mean_size": 6.5, "mean_absolute_difference_in_changes_between_members_as_percent_of_their_mean_size": 3.5}}}, {"quantity": "the energy polarised upwards less downwards, in J/m²", "methods_and_checks": ["Each is a shorted, periodic stack at 0 K, relaxed in r²SCAN+rVV10 in VASP from one domain, with interfaces that the learned potential PET-MAD proposed. The other methods are single points on that structure. The electrodes are strained onto the film, by amounts and in cells that can differ between members. An alloy is one ordered arrangement. A stack with an electrode of pure Fe, Co or Ni has collinear spin, and any other has no spin, even if it's magnetic. These energies have no measured values to be checked against. Faces of nearly the same energy can have very different barriers, and the search can miss a lower one. Between HfO₂, Hf₀.₅Zr₀.₅O₂ and ZrO₂ on one electrode, beyond the usual shift between those films, 30% of the barriers differed by over 0.25 eV (14% of their mean), and the worst by 2.5 eV, which can reverse the change on switching. So such a difference may come from the face that was found, and not from the film or electrode."], "members": [{"member": "Mo(110)", "note": "Its cell has 79 Å², with an electrode strained by up to 3%. The film is reconstructed at the face that the polarisation points towards, which can move a barrier by several tenths of an eV.", "r²SCAN+rVV10": -0.58, "PBEsol": -0.58, "LDA": -0.64, "RPBE": -0.41}, {"member": "Ti-ended TiN(111)", "note": "Its cell has 79 Å², with an electrode strained by up to 1%. The film is reconstructed at both faces, which can move a barrier by several tenths of an eV. It has doubts on spin, a barrier that electrons in the film probably pin and a band edge that may pin a lower method.", "r²SCAN+rVV10": -0.57, "PBEsol": -0.5, "LDA": -0.49, "RPBE": -0.5}, {"member": "W(110)", "note": "Its cell has 79 Å², with an electrode strained by up to 2%. The film is reconstructed at both faces, which can move a barrier by several tenths of an eV.", "r²SCAN+rVV10": -0.31, "PBEsol": -0.3, "LDA": -0.38, "RPBE": -0.11}], "agreement": {"margin": 0.03, "all methods": {"on_each_member's_sign": {"agree": 3, "disagree": 0}, "on_each_pair's_order": {"agree": 2, "disagree": 1}}, "PBEsol against r²SCAN+rVV10": {"on_each_member's_sign": {"agree": 3, "disagree": 0}, "on_each_pair's_order": {"agree": 2, "disagree": 0, "too_close_to_tell": 1}, "mean_difference": 0.0267, "mean_absolute_difference_as_percent_of_the_mean_size": 5.5, "mean_absolute_difference_in_changes_between_members_as_percent_of_their_mean_size": 25.9}, "LDA against r²SCAN+rVV10": {"on_each_member's_sign": {"agree": 3, "disagree": 0}, "on_each_pair's_order": {"agree": 2, "disagree": 0, "too_close_to_tell": 1}, "mean_difference": -0.0167, "mean_absolute_difference_as_percent_of_the_mean_size": 14.4, "mean_absolute_difference_in_changes_between_members_as_percent_of_their_mean_size": 55.6}, "RPBE against r²SCAN+rVV10": {"on_each_member's_sign": {"agree": 3, "disagree": 0}, "on_each_pair's_order": {"agree": 2, "disagree": 0, "too_close_to_tell": 1}, "mean_difference": 0.147, "mean_absolute_difference_as_percent_of_the_mean_size": 30.1, "mean_absolute_difference_in_changes_between_members_as_percent_of_their_mean_size": 48.1}}}]}